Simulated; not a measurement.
{"formula": "NaLi2TiCl6", "space_group": "P1", "property": "effective masses", "method": {"name": "r²SCAN+U without spin–orbit coupling or phonons, as the bare bands' conductivity masses, averaged over each edge's carriers at 300 K", "program": "The DFT code and BoltzTraP2 26.3.1"}, "notes": ["A carrier's mass is the harmonic mean over directions.", "The distance to the next band is the least at one k-point, among the states within 0.1 eV of the edge.", "A density-of-states mass is that of one band with both spins which would hold as many carriers.", "The moments are held in their order, which a real crystal may have lost at 300 K. Another order, even of nearly the same energy, can halve or double a heavy mass.", "These masses can depend strongly on the U, and with the same U two codes differed by a quarter in one of our tests. Real carriers in such a crystal may hop as small polarons, which are left out.", "Coordinates of k are in the reciprocal axes of the conventional cell.", "The remaining notes are on the crystal's structure and ground state.", "In our tests on five chlorides and bromides, the gap in r²SCAN with a U was up to 1.5 eV too narrow.", "r²SCAN+U can choose the wrong magnetic order, or give one to a crystal that really has none.", "A U can give moments to a compound with one d electron that really has none, as it does the metal SrVO₃, and VO₂, whose ions really pair.", "With a U, an order of the d orbitals can distort a crystal far more than it really does."], "caution": "Some of these results are doubtful; see the notes after them.", "structure": {"cell": {"a": 6.394, "b": 6.428, "c": 6.994, "alpha": 90.49, "beta": 116.89, "gamma": 119.6}, "sites": [["Na", "1a", 0, 0, 0], ["Li", "1a", 0.5906, 0.2942, 0.8907], ["Li", "1a", 0.6173, 0.815, 0.4207], ["Ti", "1a", 0.9829, 0.4912, 0.4696], ["Cl", "1a", 0.1193, 0.2405, 0.6906], ["Cl", "1a", 0.1267, 0.4341, 0.2168], ["Cl", "1a", 0.4567, 0.8854, 0.69], ["Cl", "1a", 0.5252, 0.0967, 0.213], ["Cl", "1a", 0.789, 0.6933, 0.2156], ["Cl", "1a", 0.814, 0.5715, 0.6925]], "relaxed_in": "r²SCAN+U (U = 1.4 eV on Ti)", "starting_structure": "a calculated one from the Alexandria database"}, "values": {"electron_mass_mₑ": 15, "electron_masses_by_direction_mₑ": {"at 7° from [110]": 9.3, "at 15° from [1−10]": 15, "at 16° from the normal to the ab plane": 34}, "electron_density_of_states_mass_mₑ": 7.5, "effective_density_of_conduction_states_at_300_K_per_cm3": 5.1e+20, "conduction_bottom_at": "zone-boundary point k = (0.5, −0.5, 0)", "distance_to_the_next_conduction_band_of_its_spin_eV": 0.01, "distance_to_the_conduction_bottom_of_the_other_spin_eV": 0.65, "hole_mass_mₑ": 7.6, "hole_masses_by_direction_mₑ": {"at 5° from [110]": 4.8, "at 9° from [101]": 6.6, "at 6° from [011]": 31}, "hole_density_of_states_mass_mₑ": 4.7, "effective_density_of_valence_states_at_300_K_per_cm3": 2.5e+20, "valence_top_at": "zone-boundary point k = (0.5, −0.5, 0)", "distance_to_the_next_valence_band_of_its_spin_eV": 1.62, "distance_to_the_valence_top_of_the_other_spin_eV": 1.71}, "ground_state": {"method": "r²SCAN+U", "program": "dft", "energy_above_hull_meV_per_atom": 11, "magnetic_order": "ferromagnetic", "kind_of_order_is_decided_in_this_method": false}, "notes_on_the_results": {"notes": ["The remaining notes are on the crystal's structure and ground state.", "The crystal's relaxation began in space group R3 with 10 atoms in the primitive cell, and didn't keep that symmetry.", "The magnetic order is undecided, since the lowest states are too close to rank with confidence.", "The gap depends on the order: in r²SCAN+U and on the same k-points, another state, with opposed spins and no net moment, has a gap that is 0.12 eV wider."], "on_the_method": {"known_error": "We have no test on magnets or on bands as narrow as its electrons' and holes', whose masses depend strongly on the functional and the U, and whose real carriers often hop as small polarons."}}, "run_times": {"this_property": ["r²SCAN+U single point with band energies, 4 runs (10 atoms, 216 k-points, spin-polarised): from 33 s (bands at 148 k-points) to 80 s (bands at 320 k-points) on 16 vCPUs (Intel Xeon), summing to 3.8 min.", "BoltzTraP2, band interpolation and Boltzmann transport (10 atoms, 3 bands, 393 irreducible k-points): 4 s on 4 vCPUs (Intel Xeon).", "Together these used 61 vCPU-minutes."]}}